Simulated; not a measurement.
{"series": "Core levels after adsorption of Ti(OiPr)4 on bare oxides", "what_changes": "the oxide", "about": "These values are gathered from the members' own records, and the series may have further members that aren't given here. A pair of members is compared in the methods that have both. The methods disagree on it if two put it in opposite orders, each by more than any stated margin, and it's otherwise too close to tell if one is within that margin. Signs are counted likewise. A percentage is null where the mean size is within the margin. Agreement between methods doesn't show that they're right.", "quantities": [{"quantity": "Ti 2p3/2 binding energy from the clean face's vacuum level, in eV", "methods_and_checks": ["Plane-wave PAW DFT in VASP 6.6.1, as the difference of total energies with and without a core hole, corrected on a surface for the hole's periodic images. Each functional takes the same structure, which r²SCAN+rVV10 in our DFT code relaxed, mostly from a learned potential's proposal. Each element's binding energies are tied to one measured line, so the functionals' agreement on their size shows little, and it's their changes between members that test them. The runs have a frozen core, and on our test molecules r²SCAN's 2p shifts of Al, Si, P and S were on average 6 to 7% larger than all-electron PySCF's, by up to 0.6 eV, and some metals' were off by as large a share or more. A small shift whose initial- and final-state parts nearly cancel can be off by a larger one. A member with unlike atoms of an element gives the sort that its note names. Unless the quantity names an element, that atom can be of another element from one member to the next, as the one that binds comes first. Outside metals each face has its own zero, its vacuum level, so a change of binding energy between faces includes that of their potentials, and spectra wouldn't show it as it stands. Members can differ in their site and coverage, and their own records have the known errors."], "members": [{"member": "bare MgO(100)", "note": "2p3/2 of Ti in Ti(OiPr)4, bonded to 4 O, and to O of the surface; its own record has a doubt; its sort is unchecked against measurements. Its energy was slow to settle, probably as electrons drifted into a level that the hole pulls down, so every functional's value may include some or all of that transfer.", "HSE06": 462.05, "PBEsol": 461.43}, {"member": "bare α-Al₂O₃(0001)", "note": "2p3/2 of Ti in Ti(OiPr)4, bonded to 4 O, and to 3 O of the surface; its own record has a doubt; its sort is unchecked against measurements. Its energy was slow to settle, probably as electrons drifted into a level that the hole pulls down, so every functional's value may include some or all of that transfer.", "HSE06": 463.79, "PBEsol": 462.99}]}, {"quantity": "shift from free Ti(OiPr)4's Ti bonded to 4 O, in eV", "methods_and_checks": ["Plane-wave PAW DFT in VASP 6.6.1, as the difference of total energies with and without a core hole, corrected on a surface for the hole's periodic images. Each functional takes the same structure, which r²SCAN+rVV10 in our DFT code relaxed, mostly from a learned potential's proposal. Each element's binding energies are tied to one measured line, so the functionals' agreement on their size shows little, and it's their changes between members that test them. The runs have a frozen core, and on our test molecules r²SCAN's 2p shifts of Al, Si, P and S were on average 6 to 7% larger than all-electron PySCF's, by up to 0.6 eV, and some metals' were off by as large a share or more. A small shift whose initial- and final-state parts nearly cancel can be off by a larger one. A member with unlike atoms of an element gives the sort that its note names. Unless the quantity names an element, that atom can be of another element from one member to the next, as the one that binds comes first. Outside metals each face has its own zero, its vacuum level, so a change of binding energy between faces includes that of their potentials, and spectra wouldn't show it as it stands. Members can differ in their site and coverage, and their own records have the known errors."], "members": [{"member": "bare MgO(100)", "note": "2p3/2 of Ti in Ti(OiPr)4, bonded to 4 O, and to O of the surface; counted from free Ti(OiPr)4's Ti bonded to 4 O; its own record has a doubt; its sort is unchecked against measurements. Its energy was slow to settle, probably as electrons drifted into a level that the hole pulls down, so every functional's value may include some or all of that transfer.", "HSE06": -0.42, "PBEsol": -0.55}, {"member": "bare α-Al₂O₃(0001)", "note": "2p3/2 of Ti in Ti(OiPr)4, bonded to 4 O, and to 3 O of the surface; counted from free Ti(OiPr)4's Ti bonded to 4 O; its own record has a doubt; its sort is unchecked against measurements. Its energy was slow to settle, probably as electrons drifted into a level that the hole pulls down, so every functional's value may include some or all of that transfer.", "HSE06": 1.31, "PBEsol": 1.02}]}, {"quantity": "O 1s binding energy from the clean face's vacuum level, in eV", "methods_and_checks": ["Plane-wave PAW DFT in VASP 6.6.1, as the difference of total energies with and without a core hole, corrected on a surface for the hole's periodic images. Each functional takes the same structure, which r²SCAN+rVV10 in our DFT code relaxed, mostly from a learned potential's proposal. Each element's binding energies are tied to one measured line, so the functionals' agreement on their size shows little, and it's their changes between members that test them. The runs have a frozen core, and on our test molecules r²SCAN's 2p shifts of Al, Si, P and S were on average 6 to 7% larger than all-electron PySCF's, by up to 0.6 eV, and some metals' were off by as large a share or more. A small shift whose initial- and final-state parts nearly cancel can be off by a larger one. A member with unlike atoms of an element gives the sort that its note names. Unless the quantity names an element, that atom can be of another element from one member to the next, as the one that binds comes first. Outside metals each face has its own zero, its vacuum level, so a change of binding energy between faces includes that of their potentials, and spectra wouldn't show it as it stands. Members can differ in their site and coverage, and their own records have the known errors."], "members": [{"member": "bare MgO(100)", "note": "1s of O in Ti(OiPr)4, bonded to C and Ti, and to Mg of the surface; its sort is unchecked against measurements", "r²SCAN": 535.47, "HSE06": 535.44, "PBEsol": 535.56}, {"member": "bare α-Al₂O₃(0001)", "note": "1s of O in Ti(OiPr)4, bonded to C and Ti, and to Al of the surface; its sort is unchecked against measurements", "r²SCAN": 536.91, "HSE06": 536.93, "PBEsol": 537.02}], "agreement": {"margin": 0.1, "all methods": {"on_each_member's_sign": {"agree": 2, "disagree": 0}, "on_each_pair's_order": {"agree": 1, "disagree": 0}}, "HSE06 against r²SCAN": {"on_each_member's_sign": {"agree": 2, "disagree": 0}, "on_each_pair's_order": {"agree": 1, "disagree": 0}, "mean_difference": -0.005, "mean_absolute_difference_as_percent_of_the_mean_size": 0.0, "mean_absolute_difference_in_changes_between_members_as_percent_of_their_mean_size": 3.5}, "PBEsol against r²SCAN": {"on_each_member's_sign": {"agree": 2, "disagree": 0}, "on_each_pair's_order": {"agree": 1, "disagree": 0}, "mean_difference": 0.1, "mean_absolute_difference_as_percent_of_the_mean_size": 0.0, "mean_absolute_difference_in_changes_between_members_as_percent_of_their_mean_size": 1.4}}}, {"quantity": "shift from free Ti(OiPr)4's O bonded to C and Ti, in eV", "methods_and_checks": ["Plane-wave PAW DFT in VASP 6.6.1, as the difference of total energies with and without a core hole, corrected on a surface for the hole's periodic images. Each functional takes the same structure, which r²SCAN+rVV10 in our DFT code relaxed, mostly from a learned potential's proposal. Each element's binding energies are tied to one measured line, so the functionals' agreement on their size shows little, and it's their changes between members that test them. The runs have a frozen core, and on our test molecules r²SCAN's 2p shifts of Al, Si, P and S were on average 6 to 7% larger than all-electron PySCF's, by up to 0.6 eV, and some metals' were off by as large a share or more. A small shift whose initial- and final-state parts nearly cancel can be off by a larger one. A member with unlike atoms of an element gives the sort that its note names. Unless the quantity names an element, that atom can be of another element from one member to the next, as the one that binds comes first. Outside metals each face has its own zero, its vacuum level, so a change of binding energy between faces includes that of their potentials, and spectra wouldn't show it as it stands. Members can differ in their site and coverage, and their own records have the known errors."], "members": [{"member": "bare MgO(100)", "note": "1s of O in Ti(OiPr)4, bonded to C and Ti, and to Mg of the surface; counted from free Ti(OiPr)4's O bonded to C and Ti; its sort is unchecked against measurements", "r²SCAN": -0.85, "HSE06": -0.9, "PBEsol": -0.87}, {"member": "bare α-Al₂O₃(0001)", "note": "1s of O in Ti(OiPr)4, bonded to C and Ti, and to Al of the surface; counted from free Ti(OiPr)4's O bonded to C and Ti; its sort is unchecked against measurements", "r²SCAN": 0.59, "HSE06": 0.59, "PBEsol": 0.59}], "agreement": {"margin": 0.1, "all methods": {"on_each_member's_sign": {"agree": 2, "disagree": 0}, "on_each_pair's_order": {"agree": 1, "disagree": 0}}, "HSE06 against r²SCAN": {"on_each_member's_sign": {"agree": 2, "disagree": 0}, "on_each_pair's_order": {"agree": 1, "disagree": 0}, "mean_difference": -0.025, "mean_absolute_difference_as_percent_of_the_mean_size": 3.5, "mean_absolute_difference_in_changes_between_members_as_percent_of_their_mean_size": 3.5}, "PBEsol against r²SCAN": {"on_each_member's_sign": {"agree": 2, "disagree": 0}, "on_each_pair's_order": {"agree": 1, "disagree": 0}, "mean_difference": -0.01, "mean_absolute_difference_as_percent_of_the_mean_size": 1.4, "mean_absolute_difference_in_changes_between_members_as_percent_of_their_mean_size": 1.4}}}, {"quantity": "C 1s binding energy from the clean face's vacuum level, in eV", "methods_and_checks": ["Plane-wave PAW DFT in VASP 6.6.1, as the difference of total energies with and without a core hole, corrected on a surface for the hole's periodic images. Each functional takes the same structure, which r²SCAN+rVV10 in our DFT code relaxed, mostly from a learned potential's proposal. Each element's binding energies are tied to one measured line, so the functionals' agreement on their size shows little, and it's their changes between members that test them. The runs have a frozen core, and on our test molecules r²SCAN's 2p shifts of Al, Si, P and S were on average 6 to 7% larger than all-electron PySCF's, by up to 0.6 eV, and some metals' were off by as large a share or more. A small shift whose initial- and final-state parts nearly cancel can be off by a larger one. A member with unlike atoms of an element gives the sort that its note names. Unless the quantity names an element, that atom can be of another element from one member to the next, as the one that binds comes first. Outside metals each face has its own zero, its vacuum level, so a change of binding energy between faces includes that of their potentials, and spectra wouldn't show it as it stands. Members can differ in their site and coverage, and their own records have the known errors."], "members": [{"member": "bare MgO(100)", "note": "1s of C in Ti(OiPr)4, bonded to H, O and 2 C; its sort is unchecked against measurements", "r²SCAN": 290.79, "HSE06": 290.83, "PBEsol": 290.78}, {"member": "bare α-Al₂O₃(0001)", "note": "1s of C in Ti(OiPr)4, bonded to H, O and 2 C; its sort is unchecked against measurements", "r²SCAN": 291.51, "HSE06": 291.57, "PBEsol": 291.53}], "agreement": {"margin": 0.1, "all methods": {"on_each_member's_sign": {"agree": 2, "disagree": 0}, "on_each_pair's_order": {"agree": 1, "disagree": 0}}, "HSE06 against r²SCAN": {"on_each_member's_sign": {"agree": 2, "disagree": 0}, "on_each_pair's_order": {"agree": 1, "disagree": 0}, "mean_difference": 0.05, "mean_absolute_difference_as_percent_of_the_mean_size": 0.0, "mean_absolute_difference_in_changes_between_members_as_percent_of_their_mean_size": 2.8}, "PBEsol against r²SCAN": {"on_each_member's_sign": {"agree": 2, "disagree": 0}, "on_each_pair's_order": {"agree": 1, "disagree": 0}, "mean_difference": 0.005, "mean_absolute_difference_as_percent_of_the_mean_size": 0.0, "mean_absolute_difference_in_changes_between_members_as_percent_of_their_mean_size": 4.2}}}, {"quantity": "shift from free Ti(OiPr)4's C bonded to H, O and 2 C, in eV", "methods_and_checks": ["Plane-wave PAW DFT in VASP 6.6.1, as the difference of total energies with and without a core hole, corrected on a surface for the hole's periodic images. Each functional takes the same structure, which r²SCAN+rVV10 in our DFT code relaxed, mostly from a learned potential's proposal. Each element's binding energies are tied to one measured line, so the functionals' agreement on their size shows little, and it's their changes between members that test them. The runs have a frozen core, and on our test molecules r²SCAN's 2p shifts of Al, Si, P and S were on average 6 to 7% larger than all-electron PySCF's, by up to 0.6 eV, and some metals' were off by as large a share or more. A small shift whose initial- and final-state parts nearly cancel can be off by a larger one. A member with unlike atoms of an element gives the sort that its note names. Unless the quantity names an element, that atom can be of another element from one member to the next, as the one that binds comes first. Outside metals each face has its own zero, its vacuum level, so a change of binding energy between faces includes that of their potentials, and spectra wouldn't show it as it stands. Members can differ in their site and coverage, and their own records have the known errors."], "members": [{"member": "bare MgO(100)", "note": "1s of C in Ti(OiPr)4, bonded to H, O and 2 C; counted from free Ti(OiPr)4's C bonded to H, O and 2 C; its sort is unchecked against measurements", "r²SCAN": -0.96, "HSE06": -1.0, "PBEsol": -1.0}, {"member": "bare α-Al₂O₃(0001)", "note": "1s of C in Ti(OiPr)4, bonded to H, O and 2 C; counted from free Ti(OiPr)4's C bonded to H, O and 2 C; its sort is unchecked against measurements", "r²SCAN": -0.24, "HSE06": -0.25, "PBEsol": -0.26}], "agreement": {"margin": 0.1, "all methods": {"on_each_member's_sign": {"agree": 2, "disagree": 0}, "on_each_pair's_order": {"agree": 1, "disagree": 0}}, "HSE06 against r²SCAN": {"on_each_member's_sign": {"agree": 2, "disagree": 0}, "on_each_pair's_order": {"agree": 1, "disagree": 0}, "mean_difference": -0.025, "mean_absolute_difference_as_percent_of_the_mean_size": 4.2, "mean_absolute_difference_in_changes_between_members_as_percent_of_their_mean_size": 4.2}, "PBEsol against r²SCAN": {"on_each_member's_sign": {"agree": 2, "disagree": 0}, "on_each_pair's_order": {"agree": 1, "disagree": 0}, "mean_difference": -0.03, "mean_absolute_difference_as_percent_of_the_mean_size": 5.0, "mean_absolute_difference_in_changes_between_members_as_percent_of_their_mean_size": 2.8}}}, {"quantity": "shift from free Ti(OiPr)4's C bonded to 3 H and C, in eV", "methods_and_checks": ["Plane-wave PAW DFT in VASP 6.6.1, as the difference of total energies with and without a core hole, corrected on a surface for the hole's periodic images. Each functional takes the same structure, which r²SCAN+rVV10 in our DFT code relaxed, mostly from a learned potential's proposal. Each element's binding energies are tied to one measured line, so the functionals' agreement on their size shows little, and it's their changes between members that test them. The runs have a frozen core, and on our test molecules r²SCAN's 2p shifts of Al, Si, P and S were on average 6 to 7% larger than all-electron PySCF's, by up to 0.6 eV, and some metals' were off by as large a share or more. A small shift whose initial- and final-state parts nearly cancel can be off by a larger one. A member with unlike atoms of an element gives the sort that its note names. Unless the quantity names an element, that atom can be of another element from one member to the next, as the one that binds comes first. Outside metals each face has its own zero, its vacuum level, so a change of binding energy between faces includes that of their potentials, and spectra wouldn't show it as it stands. Members can differ in their site and coverage, and their own records have the known errors."], "members": [{"member": "bare MgO(100)", "note": "1s of C in Ti(OiPr)4, bonded to 3 H and C; counted from free Ti(OiPr)4's C bonded to 3 H and C; its sort is unchecked against measurements", "r²SCAN": -0.72, "HSE06": -0.74, "PBEsol": -0.76}, {"member": "bare α-Al₂O₃(0001)", "note": "1s of C in Ti(OiPr)4, bonded to 3 H and C; counted from free Ti(OiPr)4's C bonded to 3 H and C; its sort is unchecked against measurements", "r²SCAN": -0.2, "HSE06": -0.21, "PBEsol": -0.24}], "agreement": {"margin": 0.1, "all methods": {"on_each_member's_sign": {"agree": 2, "disagree": 0}, "on_each_pair's_order": {"agree": 1, "disagree": 0}}, "HSE06 against r²SCAN": {"on_each_member's_sign": {"agree": 2, "disagree": 0}, "on_each_pair's_order": {"agree": 1, "disagree": 0}, "mean_difference": -0.015, "mean_absolute_difference_as_percent_of_the_mean_size": 3.3, "mean_absolute_difference_in_changes_between_members_as_percent_of_their_mean_size": 1.9}, "PBEsol against r²SCAN": {"on_each_member's_sign": {"agree": 2, "disagree": 0}, "on_each_pair's_order": {"agree": 1, "disagree": 0}, "mean_difference": -0.04, "mean_absolute_difference_as_percent_of_the_mean_size": 8.7, "mean_absolute_difference_in_changes_between_members_as_percent_of_their_mean_size": 0.0}}}, {"quantity": "shift from the substrate's own line, of a surface atom that the species has changed, in eV", "methods_and_checks": ["Plane-wave PAW DFT in VASP 6.6.1, as the difference of total energies with and without a core hole, corrected on a surface for the hole's periodic images. Each functional takes the same structure, which r²SCAN+rVV10 in our DFT code relaxed, mostly from a learned potential's proposal. Each element's binding energies are tied to one measured line, so the functionals' agreement on their size shows little, and it's their changes between members that test them. The runs have a frozen core, and on our test molecules r²SCAN's 2p shifts of Al, Si, P and S were on average 6 to 7% larger than all-electron PySCF's, by up to 0.6 eV, and some metals' were off by as large a share or more. A small shift whose initial- and final-state parts nearly cancel can be off by a larger one. A member with unlike atoms of an element gives the sort that its note names. Unless the quantity names an element, that atom can be of another element from one member to the next, as the one that binds comes first. Outside metals each face has its own zero, its vacuum level, so a change of binding energy between faces includes that of their potentials, and spectra wouldn't show it as it stands. Members can differ in their site and coverage, and their own records have the known errors."], "members": [{"member": "bare MgO(100)", "note": "2p3/2 of surface Mg bonded to 5 O, and to O of the species; its sort is unchecked against measurements", "r²SCAN": 0.61, "HSE06": 0.66, "PBEsol": 0.59}, {"member": "bare α-Al₂O₃(0001)", "note": "1s of surface O bonded to 3 Al, and to Ti of the species; its sort is unchecked against measurements", "r²SCAN": 0.32, "HSE06": 0.4, "PBEsol": 0.31}], "agreement": {"margin": 0.1, "all methods": {"on_each_member's_sign": {"agree": 2, "disagree": 0}, "on_each_pair's_order": {"agree": 1, "disagree": 0}}, "HSE06 against r²SCAN": {"on_each_member's_sign": {"agree": 2, "disagree": 0}, "on_each_pair's_order": {"agree": 1, "disagree": 0}, "mean_difference": 0.065, "mean_absolute_difference_as_percent_of_the_mean_size": 14.0, "mean_absolute_difference_in_changes_between_members_as_percent_of_their_mean_size": 10.3}, "PBEsol against r²SCAN": {"on_each_member's_sign": {"agree": 2, "disagree": 0}, "on_each_pair's_order": {"agree": 1, "disagree": 0}, "mean_difference": -0.015, "mean_absolute_difference_as_percent_of_the_mean_size": 3.2, "mean_absolute_difference_in_changes_between_members_as_percent_of_their_mean_size": 3.4}}}]}